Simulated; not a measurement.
{"formula": "CaSiO3", "space_group": "C2/c", "property": "electric field gradients and quadrupole couplings", "method": {"name": "r²SCAN", "program": "dft", "known_error": "In our tests on 74 crystals, 83 quadrupole couplings of various elements lay typically 10% from the measured ones, and within 25% four times in five, though small ones can be far off."}, "notes": ["The gradients are for atoms at rest. Vzz is the tensor's principal value of largest size. A coupling is the size of eQVzz/h, for the isotope's tabulated quadrupole moment Q (Stone, IAEA, INDC(NDS)-0833, 2021). A site's number counts its element's sites in the structure's order.", "The remaining notes are on the crystal's structure and ground state.", "A real form can lie above another if it is made at high pressure or temperature. DFT can also misrank two forms, as r²SCAN puts rutile above anatase, and hcp Co above bcc.", "The gap in r²SCAN is typically 20 to 30% too narrow, by our tests."], "caution": "The crystal's structure or ground state is in some doubt; see the notes after the results.", "values": {"sites": {"Ca1": {"Vzz_1e21_V_per_m2": -4.73, "asymmetry": 0.38, "isotope": "43Ca", "quadrupole_coupling_size_MHz": 4.67, "highest_NQR_line_MHz": 0.985}, "Ca2": {"Vzz_1e21_V_per_m2": 1.89, "asymmetry": 0.24, "isotope": "43Ca", "quadrupole_coupling_size_MHz": 1.87, "highest_NQR_line_MHz": 0.398}, "Ca3": {"Vzz_1e21_V_per_m2": -4.83, "asymmetry": 0.25, "isotope": "43Ca", "quadrupole_coupling_size_MHz": 4.76, "highest_NQR_line_MHz": 1.01}, "Ca4": {"Vzz_1e21_V_per_m2": 3.03, "asymmetry": 0.34, "isotope": "43Ca", "quadrupole_coupling_size_MHz": 2.99, "highest_NQR_line_MHz": 0.632}, "Ca5": {"Vzz_1e21_V_per_m2": 2.48, "asymmetry": 0.31, "isotope": "43Ca", "quadrupole_coupling_size_MHz": 2.45, "highest_NQR_line_MHz": 0.519}, "Si1": {"Vzz_1e21_V_per_m2": -5.95, "asymmetry": 0.43}, "Si2": {"Vzz_1e21_V_per_m2": -5.95, "asymmetry": 0.43}, "Si3": {"Vzz_1e21_V_per_m2": -6.02, "asymmetry": 0.46}, "O1": {"Vzz_1e21_V_per_m2": 6.79, "asymmetry": 0.24, "Vzz_axis": "at 23° to its shortest bond (to Si)", "isotope": "17O", "quadrupole_coupling_size_MHz": 4.2, "highest_NQR_line_MHz": 1.25}, "O2": {"Vzz_1e21_V_per_m2": 6.87, "asymmetry": 0.24, "Vzz_axis": "at 23° to its shortest bond (to Si)", "isotope": "17O", "quadrupole_coupling_size_MHz": 4.25, "highest_NQR_line_MHz": 1.26}, "O3": {"Vzz_1e21_V_per_m2": 6.81, "asymmetry": 0.23, "Vzz_axis": "along b", "isotope": "17O", "quadrupole_coupling_size_MHz": 4.21, "highest_NQR_line_MHz": 1.25}, "O4": {"Vzz_1e21_V_per_m2": 3.83, "asymmetry": 0.11, "Vzz_axis": "at 15° to its shortest bond (to Si)", "isotope": "17O", "quadrupole_coupling_size_MHz": 2.37, "highest_NQR_line_MHz": 0.709}, "O5": {"Vzz_1e21_V_per_m2": 4.21, "asymmetry": 0.02, "Vzz_axis": "at 15° to its shortest bond (to Si)", "isotope": "17O", "quadrupole_coupling_size_MHz": 2.61, "highest_NQR_line_MHz": 0.782}, "O6": {"Vzz_1e21_V_per_m2": 3.61, "asymmetry": 0.09, "Vzz_axis": "at 13° to its shortest bond (to Si)", "isotope": "17O", "quadrupole_coupling_size_MHz": 2.24, "highest_NQR_line_MHz": 0.67}, "O7": {"Vzz_1e21_V_per_m2": 3.62, "asymmetry": 0.1, "Vzz_axis": "at 13° to its shortest bond (to Si)", "isotope": "17O", "quadrupole_coupling_size_MHz": 2.24, "highest_NQR_line_MHz": 0.67}, "O8": {"Vzz_1e21_V_per_m2": 4.21, "asymmetry": 0.04, "Vzz_axis": "at 15° to its shortest bond (to Si)", "isotope": "17O", "quadrupole_coupling_size_MHz": 2.61, "highest_NQR_line_MHz": 0.782}, "O9": {"Vzz_1e21_V_per_m2": 3.83, "asymmetry": 0.11, "Vzz_axis": "at 15° to its shortest bond (to Si)", "isotope": "17O", "quadrupole_coupling_size_MHz": 2.37, "highest_NQR_line_MHz": 0.709}}}, "structure": {"cell": {"a": 6.826, "b": 11.846, "c": 19.59, "beta": 90.65}, "sites": [["Ca", "4a", 0, 0, 0], ["Ca", "4e", 0, 0.0045, 0.25], ["Ca", "4e", 0, 0.3288, 0.25], ["Ca", "4e", 0, 0.6578, 0.25], ["Ca", "8f", 0.0111, 0.3355, 0.5004], ["Si", "8f", 0.0933, 0.1703, 0.6279], ["Si", "8f", 0.2016, 0.2027, 0.1222], ["Si", "8f", 0.2066, 0.4615, 0.1249], ["O", "8f", 0.0517, 0.0574, 0.8739], ["O", "8f", 0.0561, 0.2815, 0.8748], ["O", "8f", 0.1096, 0.3327, 0.1237], ["O", "8f", 0.1452, 0.1491, 0.1936], ["O", "8f", 0.1523, 0.1546, 0.0479], ["O", "8f", 0.1547, 0.4876, 0.6974], ["O", "8f", 0.1581, 0.4849, 0.5524], ["O", "8f", 0.1911, 0.1721, 0.7022], ["O", "8f", 0.2009, 0.1703, 0.5565]], "relaxed_in": "r²SCAN", "starting_structure": "a measured one from the Crystallography Open Database"}, "ground_state": {"method": "r²SCAN", "program": "dft", "energy_above_hull_meV_per_atom": 17, "magnetic_order": "none"}, "notes_on_the_results": {"notes": ["By Löwdin's projections, O1's p orbital along the axis of Vzz holds 1.61 electrons, and the two across it 1.79 each on average; O2's p orbital along the axis of Vzz holds 1.61 electrons, and the two across it 1.79 each on average; O3's p orbital along the axis of Vzz holds 1.61 electrons, and the two across it 1.79 each on average. These counts move charge from anions to cations, so they compare only between sites with like neighbours, and to about 0.03 electron. In our tests an imbalance of under 0.2 electron followed the gradient poorly.", "The remaining notes are on the crystal's structure and ground state.", "The crystal lies 17 meV per atom above another structure of this formula, a measured one (COD 9005777) in space group P-1."]}, "run_times": {"this_property": ["r²SCAN single point with electric field gradients (60 atoms, 48 k-points): 25 s on 16 vCPUs (AMD EPYC).", "r²SCAN single point (60 atoms, 48 k-points): 48 s on 16 vCPUs (AMD EPYC).", "Together these used 19 vCPU-minutes."]}}